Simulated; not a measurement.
{"formula": "KFe(SO4)2", "space_group": "P-3", "property": "band gap", "method": {"name": "HSE06, without phonons or spin–orbit coupling", "program": "dft", "known_error": "In our tests on 44 magnetic insulators of 3d metals, HSE06 missed the measured gap, mostly an edge of absorption, by 0.7 eV on average, and was usually too wide."}, "notes": ["Whether the gap is direct is judged in the zone of the magnetic cell, which is twice as large as the crystal's primitive cell and folds its bands.", "Excitations within a partly filled d shell can absorb light far below this gap.", "The remaining notes are on the crystal's structure and ground state.", "r²SCAN+U can choose the wrong magnetic order, or give one to a crystal that really has none."], "structure": {"cell": {"a": 4.836, "c": 7.984}, "sites": [["K", "1a", 0, 0, 0], ["Fe", "1b", 0, 0, 0.5], ["S", "2d", "1/3", "2/3", 0.2861], ["O", "2d", "1/3", "2/3", 0.1045], ["O", "6g", 0.0666, 0.3592, 0.3495]], "relaxed_in": "r²SCAN+U (U = 2.5 eV on Fe)", "starting_structure": "a calculated one from the Open Quantum Materials Database"}, "values": {"band_gap_eV": 3.73, "gap_type": "direct", "least_direct_gap_eV": 3.73, "sizes_of_the_largest_moments_within_atomic_spheres_μB": {"Fe": 4.11}}, "ground_state": {"method": "r²SCAN+U", "program": "dft", "energy_above_hull_meV_per_atom": 0, "band_gap_eV": 2.61, "magnetic_order": "antiferromagnetic"}, "run_times": {"this_property": ["HSE06 single point with band energies (24 atoms, 32 k-points, bands at 2 k-points, spin-polarised): 2.4 min on 16 vCPUs (Intel Xeon)."]}}